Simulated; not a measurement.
{"formula": "Na3Ni2ScO6", "space_group": "C2/m", "property": "refractive index and optical absorption", "method": {"name": "r²SCAN+U by independent particles, moved to HSE06's gap, without excitons, local fields, phonons or spin–orbit coupling", "program": "dft", "known_error": "We have no test on magnets, and in our tests on 54 other crystals with direct gaps over 1.2 eV, it missed the refractive index measured below the gap by 3% on average."}, "notes": ["The onsets share the error of HSE06's gap. In our tests on 44 magnetic insulators of 3d metals, HSE06 missed the measured gap, mostly an edge of absorption, by 0.7 eV on average, and was usually too wide.", "The remaining notes are on the crystal's structure and ground state.", "In our tests on oxides, the gap in r²SCAN with a U missed measured ones by 0.5 eV on average, and was about as often too wide as too narrow.", "r²SCAN+U can choose the wrong magnetic order, or give one to a crystal that really has none."], "caution": "Some of these results are doubtful; see the notes after them.", "structure": {"cell": {"a": 5.361, "b": 8.772, "c": 5.674, "beta": 109.94}, "sites": [["Na", "2a", 0, 0, 0], ["Na", "4g", 0, 0.3307, 0], ["Ni", "4h", 0, 0.1664, 0.5], ["Sc", "2d", 0, 0.5, 0.5], ["O", "4i", 0.2115, 0, 0.6947], ["O", "8j", 0.2223, 0.3225, 0.7056]], "relaxed_in": "r²SCAN+U (U = 2.4 eV on Ni)", "starting_structure": "a calculated one from the Alexandria database"}, "values": {"refractive_index_at_long_wavelengths": 2.13, "electronic_permittivity": 4.54, "refractive_index_at_589_nm": 2.31, "refractive_index_at_589_nm_by_polarisation": {"at 13° from c": 1.96, "at 33° from a": 2.34, "along b": 2.59}, "birefringence_at_long_wavelengths": 0.468, "birefringence_at_589_nm": 0.64, "abbe_number": null, "onset_of_direct_absorption_at_1_per_μm_eV": 2.39, "onset_above_band_gap_eV": 0.11, "onset_of_direct_absorption_at_10_per_μm_eV": 2.97, "direct_absorption_at_589_nm_per_μm": 0, "efficiency_of_an_ideal_solar_cell_0.5_μm_thick_by_direct_absorption_percent": 13.6}, "ground_state": {"method": "r²SCAN+U", "program": "dft", "energy_above_hull_meV_per_atom": 39, "magnetic_order": "antiferromagnetic"}, "notes_on_the_results": {"notes": ["Every transition is moved up by 1.46 eV, which makes the least direct gap 2.39 eV, as in HSE06. The band gap in HSE06 is 2.28 eV, and without phonons nothing is absorbed between the two.", "The transition across r²SCAN+U's least direct gap is forbidden or nearly so: its Kane energy 2|p|²/m is under 0.01 eV. The first transition at that point whose mean Kane energy is 1 eV or more lies 2.77 eV higher.", "Some polarisation reaches 1 per μm at 2.39 eV, and at 2.53 eV all of them do, a spread of 0.14 eV. The first polarisation lies along b and the last nearly perpendicular to the ab plane, 90° apart.", "Up to 9 eV, the mean ε₂, smoothed by 0.1 eV, has 7 peaks, of which the lowest in energy and the most prominent are 0.94 at 2.6 eV, 4.7 at 4.7 eV, 4.6 at 5.2 eV and 3.8 at 5.7 eV.", "The mean index rises by 0.1135 from 656 to 486 nm, for an Abbe number of 11.6, which doesn't count, since the crystal absorbs at or near those wavelengths.", "Sunlight (AM1.5G) offers 9.3 mA/cm² above the band gap of 2.28 eV, of which a film 500 nm thick on a mirror, with no reflection at its front, absorbs 7.5 by direct transitions. With only the radiative loss of a perfect absorber with that gap, a film's efficiency would be 13.6%. That is as uncertain as the absorption near the edge.", "The shift exceeds the gap that it corrects, so the strength of the absorption near the edge is uncertain. Where that absorption is strong, the index is uncertain too, even at long wavelengths. In a magnet one shift for all transitions is crude, and those within an ion's own shell, which colour many such crystals, are missing."]}, "run_times": {"this_property": ["HSE06 single point with band energies (24 atoms, 36 k-points, bands at 6 k-points, spin-polarised): 66 s on 16 vCPUs (Intel Xeon).", "r²SCAN+U single point with independent-particle optics (24 atoms, 168 k-points, 201 bands, k·p interpolation between the k-points, spin-polarised): 3.2 min on 16 vCPUs (Intel Xeon).", "r²SCAN+U single point with independent-particle optics (24 atoms, 168 k-points, 1 k-point for the optics, 60 empty bands, spin-polarised): 67 s on 16 vCPUs (Intel Xeon).", "Together these used 87 vCPU-minutes."]}}